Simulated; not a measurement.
{"formula": "Y3ScAg4", "space_group": "P4/mmm", "property": "electric field gradients and quadrupole couplings", "method": {"name": "r²SCAN", "program": "dft", "known_error": "In our tests on 74 crystals, 83 quadrupole couplings of various elements lay typically 10% from the measured ones, and within 25% four times in five, though small ones can be far off."}, "notes": ["The gradients are for atoms at rest. Vzz is the tensor's principal value of largest size. A coupling is the size of eQVzz/h, for the isotope's tabulated quadrupole moment Q (Stone, IAEA, INDC(NDS)-0833, 2021). A site's number counts its element's sites in the structure's order."], "caution": "Some of these results are doubtful; see the notes after them.", "structure": {"cell": {"a": 3.57, "c": 14.327}, "sites": [["Y", "1a", 0, 0, 0], ["Y", "2g", 0, 0, 0.2573], ["Sc", "1b", 0, 0, 0.5], ["Ag", "2h", 0.5, 0.5, 0.128], ["Ag", "2h", 0.5, 0.5, 0.3908]], "relaxed_in": "r²SCAN", "starting_structure": "a calculated one from the Alexandria database"}, "values": {"sites": {"Y1": {"Vzz_1e21_V_per_m2": -0.59, "asymmetry": 0.0}, "Y2": {"Vzz_1e21_V_per_m2": -1.38, "asymmetry": 0.0}, "Sc": {"Vzz_1e21_V_per_m2": 1.02, "asymmetry": 0.0, "Vzz_axis": "along c", "isotope": "45Sc", "quadrupole_coupling_size_MHz": 5.41, "highest_NQR_line_MHz": 1.16}, "Ag1": {"Vzz_1e21_V_per_m2": 0.03}, "Ag2": {"Vzz_1e21_V_per_m2": -1.15, "asymmetry": 0.0}}}, "ground_state": {"method": "r²SCAN", "program": "dft", "energy_above_hull_meV_per_atom": 8, "magnetic_order": "none"}, "notes_on_the_results": {"notes": ["At Y1, Y2, Ag1 and Ag2, a coarser mesh of k-points may change the gradient by up to a quarter, or by 0.04 × 10²¹ V/m² where it is small.", "At Ag1 the asymmetry comes out as 0.00. Only Vzz is given as a value, and it shows only that the gradient is near zero, since in a metal so small a one may be mostly the k-mesh's noise."]}, "run_times": {"this_property": ["r²SCAN single point with electric field gradients (8 atoms, 2,048 k-points): 12 s on 16 vCPUs (AMD EPYC).", "r²SCAN single point with electric field gradients (8 atoms, 972 k-points): 23 s on 4 vCPUs (AMD EPYC).", "Together these used 4.7 vCPU-minutes."]}}